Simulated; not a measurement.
{"formula": "Cu2InGaS4", "space_group": "I-4", "property": "point defect", "of": {"defect": "Cu vacancy", "site": ["Cu", "2a", 0, 0, 0]}, "method": {"name": "HSE06 supercell at one k-point, with the atoms held where r²SCAN left them after a search in PBEsol, and corrected for its size", "program": "VASP 6.6.1, with our DFT code for the band gap and the permittivities, and pydefect 0.10.1 for the correction", "known_error": "This sort of defect wasn't checked systematically, but donors' levels deeper than 0.1 eV were 0.3 eV from measured ones on average, and anion vacancies' 0.5 eV."}, "notes": ["A shallow level's depth isn't the hybrid's own, since the model takes its mass and permittivity from the study in r²SCAN.", "The remaining notes are on the crystal's structure and ground state.", "r²SCAN puts Cu's and Ag's filled d levels too high, so such a compound's gap is typically 0.6 to 1.1 eV too narrow, and can close."], "caution": "Some of these results are doubtful; see the notes after them.", "structure": {"cell": {"a": 5.416, "c": 10.839}, "sites": [["Cu", "2a", 0, 0, 0], ["Cu", "2c", 0, 0.5, 0.25], ["In", "2b", 0, 0, 0.5], ["Ga", "2d", 0, 0.5, 0.75], ["S", "8g", 0.2342, 0.2363, 0.8685]], "relaxed_in": "r²SCAN", "starting_structure": "a calculated one from the Open Quantum Materials Database"}, "values": {"host_band_gap_eV": 1.67, "stable_charges": [0, -1], "transition_levels": [{"charges": "0/-1", "above_valence_band_eV": 0.08, "below_conduction_band_eV": 1.59, "kind": "shallow acceptor"}]}, "ground_state": {"method": "r²SCAN", "program": "our DFT code", "energy_above_hull_meV_per_atom": 4, "magnetic_order": "none"}, "notes_on_the_results": {"notes": ["Charges from +1 to −1 were calculated, in a supercell of 48 atoms whose images lie 10.1 Å apart. There, at one mean-value k-point, away from Γ, VASP relaxed seven defect structures with PBEsol, and then, with r²SCAN, the best at each charge that the defect held. A relaxation stops, often at its first step in the second functional, once it is predicted to gain under 4 meV more in the first or 8 meV in the second, and that gain is counted. One that runs out of steps may have up to 50 meV left. The size correction (after Kumagai and Oba) uses a static permittivity of 10.3 to 10.9 by axis. Of two sites it is on the one that is lowest at a charge of −1, by 0.00 eV in PBEsol. Its other charges were started only there, and on another site its levels may differ.", "VASP then ran HSE06 on two of the defect's structures and on the perfect cell, with the atoms held. Those are the states that were stable in r²SCAN or might become so, and the hybrid hasn't tested any other charge. The valence-band top is the perfect cell's highest level, moved by r²SCAN's step from its k-point to the true top, and the gap of 1.7 eV is HSE06's by our DFT code.", "As the Fermi level rises through the gap, the defect's charge goes from 0 to −1. (0/−1) is shallow: no deeper state of its hole was found, and a hydrogen-like model with a calculated band mass of 0.64 free-electron masses binds it by roughly 0.079 eV. No positive state was found to be stable in the gap.", "Counting from the valence-band top, the study from r²SCAN's energies, in the same gap, has (0/−1) shallow, about 0.079 eV from the valence-band top by a hydrogen-like model.", "At a charge of −1, its 4 nearest S (at first 2.30 Å away) move about 0.05 Å inwards.", "In HSE06 some of the charge is in a band at a charge of 0, so that state is left out.", "These further numbers aren't settled. A state at a charge of 0 isn't counted, since some of the charge is in a band. If it is counted, then by HSE06's own states, at 0 and −1, (0/−1) lies 0.00 eV above the valence-band top. The energy of so spread a hole depends on the cell. At its one k-point, the perfect crystal's highest filled level lies 0.26 eV below the valence-band top, and the hole gains up to 0.14 eV by exchange with itself."]}, "run_times": {"this_property": ["Our DFT code, r²SCAN single point (8 atoms, 75 k-points): 11 s on 4 vCPUs (AMD EPYC).", "Our DFT code, HSE06 single point (8 atoms, 5×5×5 k-mesh): 37 s on 16 vCPUs (AMD EPYC).", "Our DFT code, r²SCAN single point with band energies (8 atoms, 128 k-points, bands at 4 k-points): 14 s on 4 vCPUs (AMD EPYC).", "Our DFT code, r²SCAN DFPT Γ-point phonons, permittivity and Born charges with their ground state (8 atoms, 245 k-points, further k-points of its own for the field's response): 67 s on 16 vCPUs (AMD EPYC).", "pydefect, finite-size charge corrections, 7 runs: 2 to 4 s each on 4 vCPUs (AMD EPYC), summing to 22 s.", "Its runs, timed or not, include those on the perfect crystal, and the semilocal search for the defect's structures."]}}